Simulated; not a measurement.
{"formula": "Ba2Ni2Sb2N", "space_group": "C2/m", "property": "orbital make-up of the electronic states", "method": {"name": "r²SCAN, with Löwdin's projections of the states", "program": "our DFT code", "known_error": "In our tests on 61 crystals, our DFT code and VASP agreed within 0.05 eV on a centre and 1 point on a share nine times in ten, but another choice of orbitals often changes a share by 10 to 60% of itself, and typically moves a centre by 0.1 eV, or by 0.3 for an early metal's d and 0.7 for a metal's p."}, "notes": ["Our DFT code projects the states on free atoms' orbitals, made orthogonal by Löwdin's method, and our own script averages over energy, so counts and shares are approximate.", "A shell's centre is the mean energy of the middle 80% of its filled states, over all its element's atoms, and its marks are the means around their 10% and 90% points. Its count includes its share of the bonds, so a formally empty shell has one too.", "What a shell has below the lowest energy that is counted, as in the 2s bands of N, O and F, is left out, so its count can be short.", "Energies are from the Fermi level, and states are counted down to −12 eV, or −17 for Ba 5p and Sb 5s. A shell may have gaps between its marks, so its centre is a mean and needn't be a level. Weight in a distant band can pull a mark far out, and the centre too.", "Densities of states are of both spins, and are converged to about 5%, except beside narrow peaks and in dips. Those at the Fermi level are averaged over about 0.1 eV, so beside a steep edge they take in its tail.", "The rest of the states lies in shells that aren't named, such as most elements' outer s, or in no orbital, as between the atoms. Most metals' empty p shells aren't projected on, so their neighbours' counts and shares take in part of that weight.", "The empty d shell of Ba is projected on for the shares, and not for the counts.", "The d shell of Ba is wide enough to take in part of the neighbours' states, so its weight at the Fermi level can be too high.", "These states are calculated without spin–orbit coupling, which would split Ba 5p and Sb 5p."], "caution": "The crystal's structure or ground state is in some doubt; see the notes after the results.", "structure": {"cell": {"a": 12.956, "b": 4.25, "c": 7.693, "beta": 127.15}, "sites": [["Ba", "4i", 0.4473, 0, 0.1881], ["Ni", "4i", 0.1587, 0, 0.2446], ["Sb", "4i", 0.2022, 0, 0.6193], ["N", "2a", 0, 0, 0]], "relaxed_in": "r²SCAN", "starting_structure": "a calculated one from the Alexandria database"}, "values": {"filled_shells": {"Ba 5p": {"electrons_per_atom": 6.0, "centre_eV": -13.67, "lower_mark_eV": -14.1, "upper_mark_eV": -13.0}, "Ni 3d": {"electrons_per_atom": 8.7, "centre_eV": -2.32, "lower_mark_eV": -4.3, "upper_mark_eV": -1.0}, "Sb 5s": {"electrons_per_atom": 1.8, "centre_eV": -9.6, "lower_mark_eV": -10.7, "upper_mark_eV": -6.8}, "Sb 5p": {"electrons_per_atom": 4.0, "centre_eV": -2.84, "lower_mark_eV": -4.4, "upper_mark_eV": -0.7}, "N 2p": {"electrons_per_atom": 4.4, "centre_eV": -4.1, "lower_mark_eV": -6.0, "upper_mark_eV": -0.8}}, "states_at_the_fermi_level_per_eV_per_atom": 0.54, "mean_states_per_eV_per_atom_in_ranges_from_the_fermi_level": {"−1.5 to 0 eV": 0.63, "−0.3 to 0 eV": 0.48, "0 to 0.3 eV": 0.62, "0 to 1.5 eV": 0.48}, "shares_at_the_fermi_level_percent": {"Ni 3d": 39, "Sb 5p": 24, "N 2p": 17, "Ba 5d": 13, "Sb 5s": 1, "the rest": 6}, "states_at_the_fermi_level_per_eV_per_atom_of_its_element": {"Ba 5d": 0.24, "Ni 3d": 0.73, "Sb 5s": 0.027, "Sb 5p": 0.46, "N 2p": 0.63}}, "ground_state": {"method": "r²SCAN", "program": "our DFT code", "energy_above_hull_meV_per_atom": 9, "magnetic_order": "ferromagnetic", "kind_of_order_is_decided_in_this_method": false}, "notes_on_the_results": {"notes": ["Within 1.5 eV of the Fermi level the density of states, per eV and atom and averaged over about 0.1 eV, is highest (0.79) at −1.35 eV. Within 1.5 eV of the Fermi level it is lowest (0.18) at +1.45 eV.", "The remaining notes are on the crystal's structure and ground state.", "The magnetic order is undecided, since the lowest states are too close to rank with confidence. DFT often gives a metal weak moments that the real one lacks, so this one's may not be real."]}, "run_times": {"this_property": ["Our DFT code, r²SCAN single point with density of states, 2 runs (7 atoms, 10×10×10 k-mesh, 18×18×18 k-mesh for the density of states, spin-polarised): 3.6 to 3.8 min each on 16 vCPUs (AMD EPYC).", "Of these, the runs added for the analysis of the shells (methods run: r²SCAN) used 61 vCPU-minutes.", "Of these, the runs added for the analysis of the Fermi level (methods run: r²SCAN) used 57 vCPU-minutes.", "A calculation may also rest on runs that weren't added for it."]}}